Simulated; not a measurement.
{"formula": "Zr6Ir7Al16", "space_group": "Fm-3m", "property": "magnetic ground state among collinear orders", "method": {"name": "r²SCAN", "program": "dft", "known_error": "On metals with no moment on V to Ni or in an f shell in our tests, it told rightly whether a magnet has a net moment or is an antiferromagnet in 4 of 7, gave moments to 7 of 18 that have no magnetic order, and made weak magnets' moments several times too large. Its competing phases and elements may have used one too. Put on one zero, their energies agreed within 0.13 meV per atom in nine of ten, but about one magnetic run in fifty ended in another state."}, "notes": ["The moments are spins alone, and a site's is that within a sphere whose radius is about 0.4 of its atom's shortest bond.", "The values with spin–orbit coupling rest on a further run, with no atom moved and the spins started along c. All the others leave it out."], "caution": "Some of these results are doubtful; see the notes after them.", "structure": {"cell": {"a": 12.288}, "sites": [["Zr", "24e", 0.3107, 0, 0], ["Ir", "4a", 0, 0, 0], ["Ir", "24d", 0, 0.25, 0.25], ["Al", "32f", 0.1198, 0.1198, 0.1198], ["Al", "32f", 0.3364, 0.3364, 0.3364]], "relaxed_in": "r²SCAN", "starting_structure": "a calculated one from the Materials Project"}, "values": {"magnetic_order": "antiferromagnetic", "kind_of_order_is_decided_in_this_method": false, "net_moment_μB_per_formula_unit": 0.0, "site_moments_μB": {"Zr": [0.18, -0.18]}, "with_spin_orbit": {"sizes_of_spin_moments_μB": {"Zr": 0.16}}, "without_it_on_the_same_k_points": {"sizes_of_spin_moments_μB": {"Zr": 0.17}}, "list_of_orders": [{"order": "the ground state's order (spins opposed in 2/3 of the Zr–Zr pairs at 5.40 Å)", "energy_meV_per_magnetic_atom": -2.2}, {"order": "spins opposed in half of the Zr–Zr pairs at 5.40 Å", "energy_meV_per_magnetic_atom": -1.3}, {"order": "parallel spins", "energy_meV_per_magnetic_atom": 0}, {"order": "no moments", "energy_meV_per_magnetic_atom": 6.8}]}, "ground_state": {"method": "r²SCAN", "program": "dft", "energy_above_hull_meV_per_atom": 0}, "notes_on_the_results": {"notes": ["By their coarse meshes of k-points, the list's energies can be several meV off.", "The magnetic order is undecided, since the lowest states are too close to rank with confidence. One of them has a net moment of 2.6 μB per formula unit, and the values are for another. Spins are parallel out to 4.65 Å, and opposed in 2/3 of the Zr–Zr pairs at 5.40 Å and in 2/3 at 6.32 Å. The spins form (100) layers 1.5 to 2.3 Å apart, three up and three down. DFT often gives a metal weak moments that the real one lacks, so this one's may not be real.", "This is the lowest state found from 12 collinear starts. The list's distances and energies, per Zr, are from rougher runs with fewer k-points, on the structure relaxed from parallel spins. With the full k-points, and relaxed only where that promised a gain, this state lies 2.9 meV per Zr below parallel spins. Relaxing this order promised next to no gain, so its structure is the one to which the parallel start relaxed."]}}